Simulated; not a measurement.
{"formula": "RbMgFe2Br8", "space_group": "P1", "property": "refractive index and optical absorption", "method": {"name": "r²SCAN+U+rVV10 by independent particles, moved to HSE06's gap, without excitons, local fields, phonons or spin–orbit coupling", "program": "dft", "known_error": "We have no test on magnets, and in our tests on 54 other crystals with direct gaps over 1.2 eV, it missed the refractive index measured below the gap by 3% on average."}, "notes": ["In a magnet one shift for all transitions is crude, and those within an ion's own shell, which colour many such crystals, are missing.", "The onsets share the error of HSE06's gap. In our tests on 44 magnetic insulators of 3d metals, HSE06 missed the measured gap, mostly an edge of absorption, by 0.7 eV on average, and was usually too wide.", "Coordinates of k are in the reciprocal axes of the conventional cell.", "The remaining notes are on the crystal's structure and ground state.", "In our tests on five chlorides and bromides, the gap in r²SCAN with a U was up to 1.5 eV too narrow.", "r²SCAN+U+rVV10 can choose the wrong magnetic order, or give one to a crystal that really has none.", "With a U, an order of the d orbitals can distort a crystal far more than it really does."], "values": {"refractive_index_at_long_wavelengths": 1.91, "electronic_permittivity": 3.64, "refractive_index_at_589_nm": 2.05, "refractive_index_at_589_nm_by_polarisation": {"nearly perpendicular to the bc plane": 2.02, "at 6° from b": 2.02, "along c": 2.1}, "birefringence_at_long_wavelengths": 0.032, "birefringence_at_589_nm": 0.088, "abbe_number": null, "onset_of_direct_absorption_at_1_per_μm_eV": 2.29, "onset_above_band_gap_eV": 0.92, "onset_of_direct_absorption_at_10_per_μm_eV": 3.2, "direct_absorption_at_589_nm_per_μm": 0, "efficiency_of_an_ideal_solar_cell_0.5_μm_thick_by_direct_absorption_percent": 8.6}, "structure": {"cell": {"a": 6.631, "b": 6.66, "c": 9.419, "alpha": 90.17, "beta": 90.55, "gamma": 119.67}, "sites": [["Rb", "1a", 0, 0, 0], ["Mg", "1a", 0.0024, 0.0011, 0.5348], ["Fe", "1a", 0.3327, 0.6645, 0.2754], ["Fe", "1a", 0.6709, 0.337, 0.7627], ["Br", "1a", 0.0239, 0.3374, 0.6827], ["Br", "1a", 0.319, 0.9796, 0.6823], ["Br", "1a", 0.3244, 0.3183, 0.3469], ["Br", "1a", 0.329, 0.6614, 0.0288], ["Br", "1a", 0.6588, 0.3228, 0.0175], ["Br", "1a", 0.6686, 0.6869, 0.681], ["Br", "1a", 0.6795, 0.0039, 0.3466], ["Br", "1a", 0.9945, 0.6751, 0.3455]], "relaxed_in": "r²SCAN+U+rVV10 (U = 2.5 eV on Fe)", "starting_structure": "a calculated one from the Alexandria database"}, "ground_state": {"method": "r²SCAN+U+rVV10", "program": "dft", "energy_above_hull_meV_per_atom": 63, "magnetic_order": "ferrimagnetic", "kind_of_order_is_decided_in_this_method": false}, "notes_on_the_results": {"notes": ["Every transition is moved up by 0.74 eV, which makes the least direct gap 2.24 eV, as in HSE06. The band gap in HSE06 is 1.37 eV, and without a phonon or the flip of a spin nothing is absorbed between the two.", "The transition across r²SCAN+U+rVV10's least direct gap, at the zone-boundary point k = (0, 0, 0.5), is weak: its Kane energy 2|p|²/m is 0.04 eV, as a mean over polarisations. Several states lie at each end, and the Kane energy is summed over those at one end. No transition at that point up to 3.0 eV higher has a mean Kane energy of 1 eV.", "The polarisations' onsets lie close together: their spread, from where one reaches 1 per μm to where all do, is 0.01 eV.", "Up to 9 eV, the mean ε₂, smoothed by 0.1 eV, has peaks of 0.89 at 2.6 eV, 2.0 at 3.4 eV and 1.2 at 4.2 eV.", "The mean index rises by 0.0412 from 656 to 486 nm, for an Abbe number of 25.4, which doesn't count, since the crystal absorbs at or near those wavelengths.", "Sunlight (AM1.5G) offers 34.1 mA/cm² above the band gap of 1.37 eV, of which a film 500 nm thick on a mirror, with no reflection at its front, absorbs 9.0 by direct transitions. With only the radiative loss of a perfect absorber with that gap, a film's efficiency would be 8.6%.", "The remaining notes are on the crystal's structure and ground state.", "The crystal's relaxation began in space group P-3 with 12 atoms in the primitive cell, and didn't keep that symmetry.", "Against the structure on which the magnetic orders were first compared, the lowest one's relaxation shifts atoms by up to 0.17 Å."]}, "run_times": {"this_property": ["HSE06 single point with band energies (12 atoms, 24 k-points, bands at 4 k-points, spin-polarised): 2.2 min on 16 vCPUs (Intel Xeon).", "r²SCAN+U+rVV10 single point with independent-particle optics (12 atoms, 120 k-points, 128 bands, k·p interpolation between the k-points, spin-polarised): 84 s on 16 vCPUs (AMD EPYC).", "r²SCAN+U+rVV10 single point with independent-particle optics (12 atoms, 120 k-points, 1 k-point for the optics, 30 empty bands, spin-polarised): 5.3 min on 16 vCPUs (Intel Xeon).", "Together these used 2.4 vCPU-hours."]}}